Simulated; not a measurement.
{"material": "amorphous Y₃₃Ti₂₈Si₂₀Ta₁₉ oxide", "family": "amorphous high-κ oxides", "design": {"base": "Y", "second": "Ti", "second_percent": 28, "third": "Si", "third_percent": 20, "fourth": "Ta", "fourth_percent": 19, "nitrogen": 0}, "nominal_atomic_percent": {"O": 65.87, "Si": 6.83, "Ta": 6.48, "Ti": 9.56, "Y": 11.26}, "method": "One cell of this glass, which learned potentials quenched from the melt and DFT then relaxed. One cell's values scatter about the glass's. Springs kept the hot anions from pairing. So fast a quench leaves more disorder than a real glass has, and the composition may really crystallise or unmix. VASP then calculated the cells in r²SCAN+rVV10 at one k-point, without spin. A cell counts as relaxed if no force is over 0.15 eV/Å. A learned potential proposes how the ions follow a strain or a field, and directions in which it slides are pinned. That can leave one cell's modulus a fifth too high. The moduli are Voigt's averages, an upper bound. Neighbours are counted within 1.32 times the cation's usual distance to its three nearest anions, and their means are over the cations. The mean bond length averages each kind of bond's median. The formation energy is from the elements' crystals and molecules, whose runs had their own cutoff and k-meshes, with no correction. The electrons' responses are plain r²SCAN's. The spectrum is of independent electrons on a finer mesh, with the empty bands raised by HSE06's shift. Tauc's line is fitted where α is 30,000 to 200,000 per cm, and no gap is given where it ends well below the cells' lowest transitions. The index is at 633 nm, from ε∞ in a finite field, with that spectrum's dispersion.", "check_against_measurements": {"summary": "Against measurements on dense films and bulk glasses of oxides and oxynitrides, this method's mean error, and its root-mean-square error in a change, were: density 1% low and 5% (45 cases); Young's modulus 18% low and 21% (29 cases); index 1% high and 3% (34 cases); dielectric constant κ 3% low and 37% (76 cases); Tauc gap 13% low and 23% (31 cases, and 1 with no value). Over amorphous materials of all sorts, they were 1% high and 2% for 50 bond lengths, and 1% high and 13% for 53 coordination numbers. No formation energy or thermal conductivity was compared.", "properties": {"density": {"bar": "met", "least_change_taken_as_resolved": "12%"}, "Young's modulus": {"bar": "missed, with an error in a change of 21% (23% among films), against a bar of 11% and 64% for predicting no change", "least_change_taken_as_resolved": "26%"}, "refractive index": {"bar": "missed, with an error in a change of 4.1% among films, against a bar of 3.5% and 19% for predicting no change", "least_change_taken_as_resolved": "7%"}, "dielectric constant κ": {"bar": "missed, with an error in a change of 37% (45% among films), against a bar of 15% and 90% for predicting no change", "least_change_taken_as_resolved": "57%"}, "Tauc gap": {"bar": "missed, with an error in a change of 23%, against a bar of 9% and 39% for predicting no change", "least_change_taken_as_resolved": "26%"}, "mean bond length": {"bar": "missed, with an error in a change of 2.7% among films, against a bar of 2% and 22% for predicting no change", "least_change_taken_as_resolved": "4%"}, "mean coordination number": {"bar": "missed, with an error in a change of 13% (15% among films), against a bar of 10% and 69% for predicting no change", "least_change_taken_as_resolved": "17%"}}}, "atoms_in_the_cell": {"O": 67, "Si": 7, "Ta": 6, "Ti": 10, "Y": 12}, "density_g_per_cm3": 4.963, "youngs_modulus_gpa": 109.912, "mean_coordination": 5.8, "mean_bond_length_angstrom": 2.059, "formation_energy_ev_per_atom": -3.389, "bulk_modulus_gpa": 84.425, "shear_modulus_gpa": 42.833, "failures": [], "structure_from_the_learned_potential": {"cubic_cell_side_angstrom": 10.957, "positions_angstrom": {"O": [[0.975, 3.976, 5.671], [7.074, 4.479, 0.891], [0.018, 7.752, 2.99], [7.612, 8.336, 7.524], [2.667, 8.296, 6.898], [0.963, 10.61, 6.102], [8.416, 9.861, 9.701], [9.491, 7.209, 8.976], [8.411, 3.227, 5.276], [4.603, 2.748, 2.085], [8.734, 4.819, 9.674], [6.908, 10.877, 1.463], [10.42, 3.299, 3.66], [5.08, 0.893, 4.09], [0.232, 9.088, 8.534], [5.089, 7.483, 6.762], [9.72, 5.062, 1.378], [3.6, 10.125, 2.449], [1.434, 6.568, 4.969], [9.757, 4.879, 7.287], [3.281, 0.373, 6.82], [0.232, 10.457, 3.059], [3.076, 6.786, 9.529], [5.478, 0.506, 9.734], [10.621, 2.82, 10.25], [6.449, 0.105, 6.8], [7.219, 9.177, 4.894], [8.719, 1.717, 2.594], [1.158, 9.667, 0.761], [7.719, 6.997, 0.009], [1.302, 3.53, 8.319], [2.773, 9.372, 9.155], [9.596, 5.544, 4.509], [4.609, 9.375, 5.146], [5.976, 8.29, 1.494], [9.374, 10.328, 7.018], [2.936, 0.336, 0.257], [10.307, 2.331, 7.029], [6.119, 4.935, 7.257], [2.001, 4.789, 2.811], [1.139, 0.653, 8.59], [2.639, 3.498, 10.682], [0.477, 5.801, 10.485], [8.609, 9.035, 2.586], [10.231, 7.98, 0.422], [5.04, 9.624, 8.013], [6.053, 4.166, 4.184], [3.753, 5.69, 5.547], [3.209, 8.337, 0.606], [5.249, 7.855, 9.848], [8.327, 2.653, 8.592], [5.581, 2.393, 7.268], [5.822, 3.535, 9.612], [0.717, 1.917, 1.683], [5.099, 7.08, 4.111], [9.611, 0.001, 0.864], [3.499, 1.98, 8.852], [3.788, 4.363, 8.238], [7.365, 6.401, 5.625], [3.408, 3.172, 4.797], [10.524, 8.669, 5.261], [7.468, 6.225, 2.857], [1.394, 1.517, 4.42], [9.71, 0.528, 4.869], [7.786, 1.896, 0.17], [4.648, 6.021, 0.749], [2.225, 8.759, 4.295]], "Si": [[5.309, 3.811, 8.05], [0.837, 7.933, 4.374], [2.71, 3.445, 9.063], [8.24, 0.845, 1.32], [4.08, 7.187, 10.757], [2.787, 9.9, 1.079], [10.371, 10.284, 5.741]], "Ta": [[6.499, 6.436, 1.294], [4.864, 0.657, 7.91], [10.822, 1.499, 3.349], [2.29, 4.773, 4.622], [10.273, 9.287, 1.883], [9.599, 6.192, 10.826]], "Ti": [[6.264, 9.144, 6.433], [3.67, 7.714, 5.277], [5.745, 5.714, 5.22], [7.543, 3.45, 10.298], [9.189, 8.993, 8.427], [3.962, 8.091, 8.198], [10.088, 3.396, 8.565], [1.67, 10.05, 7.874], [9.983, 4.165, 5.565], [4.884, 2.673, 3.799]], "Y": [[0.603, 0.857, 10.715], [8.324, 4.079, 3.074], [0.84, 4.09, 1.065], [5.876, 9.747, 3.198], [8.647, 7.517, 4.225], [1.204, 7.912, 10.122], [4.378, 1.993, 0.101], [6.486, 9.569, 10.542], [2.973, 10.84, 4.51], [1.5, 1.99, 6.697], [7.966, 6.092, 7.743], [8.228, 1.527, 6.621]]}}, "structure_relaxed_by_dft": {"cubic_cell_side_angstrom": 10.928, "positions_angstrom": {"O": [[0.977, 3.966, 5.679], [7.048, 4.469, 0.876], [0.017, 7.733, 2.974], [7.589, 8.32, 7.532], [2.657, 8.255, 6.88], [0.958, 10.587, 6.084], [8.417, 9.854, 9.69], [9.508, 7.2, 8.951], [8.391, 3.224, 5.261], [4.587, 2.729, 2.108], [8.704, 4.823, 9.641], [6.879, 10.842, 1.462], [10.401, 3.308, 3.643], [5.075, 0.883, 4.105], [0.231, 9.105, 8.497], [5.087, 7.449, 6.74], [9.691, 5.048, 1.391], [3.591, 10.092, 2.437], [1.405, 6.534, 4.966], [9.744, 4.863, 7.27], [3.266, 0.351, 6.809], [0.273, 10.426, 3.054], [3.056, 6.75, 9.49], [5.471, 0.49, 9.715], [10.557, 2.817, 10.233], [6.436, 0.102, 6.793], [7.208, 9.157, 4.883], [8.68, 1.733, 2.586], [1.148, 9.646, 0.738], [7.689, 6.986, 10.925], [1.287, 3.518, 8.314], [2.772, 9.338, 9.133], [9.577, 5.542, 4.498], [4.595, 9.346, 5.148], [5.936, 8.256, 1.476], [9.33, 10.318, 6.994], [2.932, 0.345, 0.249], [10.287, 2.303, 7.02], [6.113, 4.934, 7.234], [2.028, 4.78, 2.808], [1.16, 0.668, 8.564], [2.63, 3.475, 10.667], [0.478, 5.768, 10.461], [8.583, 9.03, 2.573], [10.199, 7.957, 0.423], [5.016, 9.586, 7.985], [6.047, 4.158, 4.179], [3.745, 5.685, 5.528], [3.182, 8.301, 0.599], [5.227, 7.814, 9.817], [8.284, 2.665, 8.553], [5.554, 2.391, 7.219], [5.8, 3.527, 9.575], [0.718, 1.908, 1.671], [5.101, 7.078, 4.089], [9.587, 0.018, 0.875], [3.504, 1.977, 8.825], [3.768, 4.357, 8.202], [7.36, 6.4, 5.618], [3.402, 3.144, 4.824], [10.494, 8.644, 5.254], [7.432, 6.204, 2.861], [1.385, 1.526, 4.414], [9.682, 0.527, 4.834], [7.731, 1.881, 0.157], [4.616, 5.976, 0.748], [2.223, 8.723, 4.284]], "Si": [[5.294, 3.807, 8.013], [0.829, 7.906, 4.364], [2.704, 3.44, 9.047], [8.205, 0.849, 1.315], [4.054, 7.148, 10.73], [2.78, 9.869, 1.061], [10.338, 10.26, 5.726]], "Ta": [[6.471, 6.39, 1.284], [4.851, 0.659, 7.901], [10.788, 1.497, 3.337], [2.29, 4.756, 4.618], [10.256, 9.276, 1.867], [9.569, 6.177, 10.805]], "Ti": [[6.243, 9.128, 6.419], [3.654, 7.687, 5.273], [5.749, 5.719, 5.197], [7.535, 3.434, 10.237], [9.166, 8.981, 8.405], [3.96, 8.048, 8.177], [10.078, 3.389, 8.534], [1.694, 10.043, 7.847], [9.961, 4.159, 5.54], [4.881, 2.66, 3.824]], "Y": [[0.614, 0.856, 10.675], [8.29, 4.067, 3.066], [0.833, 4.081, 1.088], [5.863, 9.697, 3.182], [8.619, 7.507, 4.197], [1.175, 7.879, 10.05], [4.392, 1.994, 0.117], [6.483, 9.517, 10.526], [2.958, 10.812, 4.485], [1.516, 1.991, 6.671], [7.959, 6.085, 7.726], [8.199, 1.521, 6.603]]}}, "run_times": ["melt and quench on the learned potential PET-MAD-S 1.6 (with VASP's single points, to correct its pressure), 6 runs (100 to 103 atoms): 3,450 to 9,964 s each on 4 vCPUs (AMD EPYC, Intel Xeon).", "r²SCAN+rVV10 relaxation in VASP, 6 runs (100 to 103 atoms): 294 to 2,612 s each on 16 vCPUs (AMD EPYC, Intel Xeon).", "r²SCAN response to a field in VASP, 4 runs (100 to 103 atoms): 850 to 1,352 s each on 16 vCPUs (AMD EPYC, Intel Xeon).", "r²SCAN+rVV10 force constants in VASP, 4 runs (100 to 103 atoms): 490 to 930 s each on 16 vCPUs (AMD EPYC, Intel Xeon).", "r²SCAN+rVV10 elastic constants in VASP, 6 runs (100 to 103 atoms): 625 to 939 s each on 16 vCPUs (AMD EPYC, Intel Xeon).", "HSE06 levels in VASP, 4 runs (100 to 103 atoms): 167 to 465 s each on 16 vCPUs (AMD EPYC).", "r²SCAN optical spectrum in VASP, 4 runs (100 to 103 atoms): 505 to 1,549 s each on 16 vCPUs (AMD EPYC, Intel Xeon)."]}